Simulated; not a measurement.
{"formula": "Na15Sn4", "space_group": "I-43d", "property": "Mössbauer parameters", "of": {"nucleus": "119Sn"}, "method": {"name": "r²SCAN", "program": "dft", "known_error": "In our tests its isomer shifts missed 27 measured ones by 0.12 mm/s on average, and its splittings were typically a quarter off, and too large for tin(II)."}, "notes": ["The parameters are for atoms at rest. Velocities are for the γ ray of 23.87 keV. The splitting has the sign of eQVzz, for the excited level's tabulated quadrupole moment Q of −132 mb (Stone, IAEA, INDC(NDS)-0833, 2021).", "The isomer shift is against CaSnO₃ or SnO₂, from the density at the nucleus by a straight line that is fitted to the measured shifts of 27 sites. How well it ranks similar crystals hasn't been tested.", "Spin–orbit coupling is left out, which can move the gradients at and beside Sn. In our tests it moved some heavy elements' by next to nothing, and Bi's in Bi₂Se₃ by over half."], "structure": {"cell": {"a": 13.066}, "sites": [["Na", "12a", 0.375, 0, 0.25], ["Na", "48e", 0.039, 0.3755, 0.151], ["Sn", "16c", 0.2078, 0.2078, 0.2078]], "relaxed_in": "r²SCAN", "starting_structure": "a measured one from the Crystallography Open Database"}, "values": {"sites": {"Sn": {"isomer_shift_mm_per_s": 2.03, "quadrupole_splitting_mm_per_s": -0.07}}}, "ground_state": {"method": "r²SCAN", "program": "dft", "energy_above_hull_meV_per_atom": 0, "magnetic_order": "none"}, "notes_on_the_results": {"notes": ["At Sn, a coarser mesh of k-points changes the quadrupole splitting by 0.02 mm/s.", "So its gradient, in 10²¹ V/m², isn't given as a value: Vzz = +0.90 along ⟨111⟩ and η = 0.", "By Löwdin's projections, Sn's valence shell holds 1.68 s and 3.96 p electrons, of which the p orbital along the axis of Vzz holds 1.32 electrons, and the two across it 1.32 each on average. These counts move charge from anions to cations, so they compare only between sites with like neighbours, and to about 0.03 electron. In our tests an imbalance of under 0.2 electron followed the gradient poorly. In a few test crystals an s electron was worth about +3.6 mm/s of shift, and a p electron −0.4."]}, "run_times": {"this_property": ["r²SCAN single point with electric field gradients, 2 runs (38 atoms): 18 s (4×4×4 k-mesh) and 25 s (5×5×5 k-mesh) on 16 vCPUs (Intel Xeon).", "r²SCAN single point (38 atoms, 5×5×5 k-mesh): 50 s on 16 vCPUs (Intel Xeon).", "Together these used 25 vCPU-minutes."]}}